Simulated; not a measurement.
{"formula": "TiMn2As4", "space_group": "C2/m", "property": "electric field gradients and quadrupole couplings", "method": {"name": "r²SCAN", "program": "dft", "known_error": "In our tests on 74 crystals, none a known magnet or with a U, 83 quadrupole couplings lay typically 10% from the measured ones, but small ones can be far off, and in four salts with nearly degenerate d orbitals Fe's Mössbauer splittings were mostly 1.6 to 3 times too large."}, "notes": ["The gradients are for atoms at rest. Vzz is the tensor's principal value of largest size. A coupling is the size of eQVzz/h, for the isotope's tabulated quadrupole moment Q (Stone, IAEA, INDC(NDS)-0833, 2021). A site's number counts its element's sites in the structure's order.", "The gradients are those of the magnetic state, whose order, uneven filling of the orbitals or slight distortion can give a site a gradient or an asymmetry that the structure's symmetry forbids. Where it makes a site's atoms differ, the largest is given. An NQR line leaves out the hyperfine field of that order, which would split it.", "The remaining notes are on the crystal's structure and ground state.", "r²SCAN can give a metal moments that are too large, or that the real one lacks, and can choose the wrong order."], "caution": "Some of these results are doubtful; see the notes after them.", "values": {"sites": {"Ti": {"Vzz_1e21_V_per_m2": -3.13, "asymmetry": 0.42, "isotope": "49Ti", "quadrupole_coupling_size_MHz": 18.7, "highest_NQR_line_MHz": 3.94}, "Mn": {"Vzz_1e21_V_per_m2": -2.64, "asymmetry": 0.15, "isotope": "55Mn", "quadrupole_coupling_size_MHz": 21.1, "highest_NQR_line_MHz": 6.29}, "As1": {"Vzz_1e21_V_per_m2": -13.5, "asymmetry": 0.97, "Vzz_axis": "towards a neighbouring Ti", "isotope": "75As", "quadrupole_coupling_size_MHz": 102, "highest_NQR_line_MHz": 58.3}, "As2": {"Vzz_1e21_V_per_m2": 9.37, "asymmetry": 0.62, "Vzz_axis": "at 86° to its shortest bond (to Mn)", "isotope": "75As", "quadrupole_coupling_size_MHz": 70.4, "highest_NQR_line_MHz": 37.4}}}, "structure": {"cell": {"a": 12.918, "b": 3.548, "c": 6.216, "beta": 114.17}, "sites": [["Ti", "2a", 0, 0, 0], ["Mn", "4i", 0.2476, 0, 0.2823], ["As", "4i", 0.1527, 0, 0.8328], ["As", "4i", 0.389, 0, 0.6941]], "relaxed_in": "r²SCAN", "starting_structure": "a calculated one from the Alexandria database"}, "ground_state": {"method": "r²SCAN", "program": "dft", "energy_above_hull_meV_per_atom": 99, "magnetic_order": "antiferromagnetic"}, "notes_on_the_results": {"notes": ["By Löwdin's projections, As1's p orbital along the axis of Vzz holds 1.32 electrons, and the two across it 1.15 each on average; As2's p orbital along the axis of Vzz holds 1.23 electrons, and the two across it 1.33 each on average. These counts move charge from anions to cations, so they compare only between sites with like neighbours, and to about 0.03 electron. In our tests an imbalance of under 0.2 electron followed the gradient poorly.", "At Ti and Mn, a coarser mesh of k-points may change the gradient by up to a quarter, or by 0.04 × 10²¹ V/m² where it is small.", "Where the asymmetry is near 1, Vzz's sign and axis say little."]}, "run_times": {"this_property": ["r²SCAN single point with electric field gradients, 2 runs (14 atoms, spin-polarised): 35 s (392 k-points) and 87 s (735 k-points) on 16 vCPUs.", "r²SCAN single point (14 atoms, 384 k-points, spin-polarised): 46 s on 16 vCPUs (AMD EPYC).", "Together these used 45 vCPU-minutes."]}}